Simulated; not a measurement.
{"formula": "FePt9Al2", "space_group": "P4/mmm", "property": "orbital make-up of the electronic states", "method": {"name": "r²SCAN, with Löwdin's projections of the states", "program": "our DFT code", "known_error": "In our tests on 61 crystals, our DFT code and VASP agreed within 0.05 eV on a centre and 1 point on a share nine times in ten, but another choice of orbitals often changes a share by 10 to 60% of itself, and typically moves a centre by 0.1 eV, or by 0.3 for an early metal's d and 0.7 for a metal's p."}, "notes": ["Our DFT code projects the states on free atoms' orbitals, made orthogonal by Löwdin's method, and our own script averages over energy, so counts and shares are approximate.", "A shell's centre is the mean energy of the middle 80% of its filled states, over all its element's atoms, and its marks are the means around their 10% and 90% points. Its count includes its share of the bonds, so a formally empty shell has one too.", "Energies are from the Fermi level, and states are counted down to −12 eV, or −17 for Al 3p. A shell may have gaps between its marks, so its centre is a mean and needn't be a level. Weight in a distant band can pull a mark far out, and the centre too.", "Densities of states are of both spins, and are converged to about 5%, except beside narrow peaks and in dips. Those at the Fermi level are averaged over about 0.1 eV, so beside a steep edge they take in its tail.", "The rest of the states lies in shells that aren't named, such as most elements' outer s, or in no orbital, as between the atoms. Most metals' empty p shells aren't projected on, so their neighbours' counts and shares take in part of that weight.", "These states are calculated without spin–orbit coupling, which would split Pt 5d.", "The remaining notes are on the crystal's structure and ground state.", "r²SCAN puts the magnetic metals Cr, Fe and Co too low in energy beside many of their compounds, so one that has been made can seem unstable, most of all where that element is among its competing phases.", "r²SCAN can give a metal moments that are too large, or that the real one lacks, and can choose the wrong order."], "values": {"filled_shells": {"Fe 3d": {"electrons_per_atom": 6.3, "centre_eV": -4.15, "lower_mark_eV": -6.1, "upper_mark_eV": -1.3}, "Pt 5d": {"electrons_per_atom": 9.0, "centre_eV": -3.65, "lower_mark_eV": -6.3, "upper_mark_eV": -1.2}, "Al 3p": {"electrons_per_atom": 2.1, "centre_eV": -5.09, "lower_mark_eV": -8.1, "upper_mark_eV": -1.7}}, "states_at_the_fermi_level_per_eV_per_atom": 0.67, "mean_states_per_eV_per_atom_in_ranges_from_the_fermi_level": {"−1.5 to 0 eV": 0.78, "−0.3 to 0 eV": 0.65, "0 to 0.3 eV": 0.55, "0 to 1.5 eV": 0.49}, "shares_at_the_fermi_level_percent": {"Pt 5d": 86, "Fe 3d": 3, "Al 3p": 2, "the rest": 8}, "states_at_the_fermi_level_per_eV_per_atom_of_its_element": {"Fe 3d": 0.26, "Pt 5d": 0.77, "Al 3p": 0.094}}, "structure": {"cell": {"a": 3.886, "c": 11.677}, "sites": [["Fe", "1a", 0, 0, 0], ["Pt", "1c", 0.5, 0.5, 0], ["Pt", "2e", 0, 0.5, 0.5], ["Pt", "2h", 0.5, 0.5, 0.3337], ["Pt", "4i", 0, 0.5, 0.1667], ["Al", "2g", 0, 0, 0.3334]], "relaxed_in": "r²SCAN", "starting_structure": "a calculated one from the Alexandria database"}, "ground_state": {"method": "r²SCAN", "program": "our DFT code", "energy_above_hull_meV_per_atom": 10, "magnetic_order": "antiferromagnetic"}, "notes_on_the_results": {"notes": ["Within 1.5 eV of the Fermi level the density of states, per eV and atom and averaged over about 0.1 eV, is highest (1.15) at the lower end of that range. Within 1.5 eV of the Fermi level it is lowest (0.21) at +1.45 eV."]}, "run_times": {"this_property": ["Our DFT code, r²SCAN single point with density of states (24 atoms, 225 k-points, 1,377-point k-mesh for the density of states, spin-polarised): 2.8 min on 16 vCPUs (AMD EPYC)."]}}